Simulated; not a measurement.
{"formula": "La2FeZnC", "space_group": "P4/mmm", "property": "magnetic moments under pressure", "method": {"name": "r²SCAN, from cells of slightly less and more volume with the shape and atoms relaxed, at 0 K", "program": "dft", "known_error": "In our tests of r²SCAN on three strongly magnetic metals, the net moment's fall with pressure was within 12% of the measured one in two of them, but three times too small in YFe₂, and in 29 crystals whose d ln m/d ln V was 1 or more, another meta-GGA found no magnetic order in half, and typically differed by a factor of two in the rest."}, "notes": ["The remaining notes are on the crystal's structure and ground state.", "r²SCAN puts the magnetic metals Cr, Fe and Co too low in energy beside many of their compounds, so one that has been made can seem unstable, most of all where that element is among its competing phases.", "r²SCAN can give a metal moments that are too large, or that the real one lacks, and can choose the wrong order."], "structure": {"cell": {"a": 5.364, "c": 3.753}, "sites": [["La", "2e", 0, 0.5, 0.5], ["Fe", "1a", 0, 0, 0], ["Zn", "1c", 0.5, 0.5, 0], ["C", "1b", 0, 0, 0.5]], "relaxed_in": "r²SCAN", "starting_structure": "a calculated one from the Alexandria database"}, "values": {"log_moment_slope_with_log_volume": 1.08, "hydrostatic_bulk_modulus_GPa": 75.6}, "ground_state": {"method": "r²SCAN", "program": "dft", "energy_above_hull_meV_per_atom": 41, "magnetic_order": "antiferromagnetic"}, "notes_on_the_results": {"notes": ["With 2% less and more volume (steps of 0.02 in ln V), and the shape and atoms relaxed, in the same magnetic order, the pressure changes by +1.57 and −1.45 GPa, which is a bulk modulus of 75.6 GPa. Each 1% of volume changes a by 0.36% and c by 0.28%.", "The integral of the spin density's size, which is 0.60 μB per atom, changes by −2.21% when squeezed and by +2.10% when stretched, so d ln m/d ln V is 1.08."]}, "run_times": {"this_property": ["r²SCAN relaxation in a fixed cell, 5 runs (10 atoms, 392 k-points, spin-polarised, 1 step): 8 to 14 s each on 16 vCPUs (AMD EPYC), summing to 61 s."]}}